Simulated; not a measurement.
{"material": "amorphous In₂O₃ on monolayer MoS₂", "family": "amorphous insulators on monolayer channels", "design": {"channel": "MoS2", "host": "In", "guest": null, "share": 0.1, "nitrogen": 0}, "what": "one periodic stack of amorphous In₂O₃ and monolayer MoS₂, with two interfaces", "formula": "In52Mo12H8O82S24", "method": "A stack is periodic, with one perfect trigonal prismatic sheet of 12 formula units between the two faces of a film of the insulator. The film was melted and quenched alone by the learned potential PET-MAD, with every mass set to 25 u, and four hydrogens on each face, which extra anions balance (two H₂O in an oxide). Restraints kept it within 21 Å, the anions apart, and each hydrogen on an anion near its face. That potential, with D3's dispersion, laid the sheet on the film and set the stack's height. Then r²SCAN+rVV10 relaxed its atoms for up to about eight steps at Γ, and r²SCAN at one other k-point lined up the sheet and the film's middle by the potentials at their atoms. The insulator's edges are medians over 6 cells of the glass alone, which PET-MAD quenched and r²SCAN relaxed. They are from PBE0 with 1/ε∞ of exact exchange, in one snapshot of PET-MAD's zero-point and 300 K vibrations. The sheet is cut from the 2H crystal, as r²SCAN+rVV10 relaxes that. Its edges are the free sheet's in HSE06, each moved as spin–orbit coupling moves r²SCAN's. The code is our DFT code, but for the crystal, the spin–orbit shifts and the glass's ε∞, which are VASP's.", "check_against_measurements": {"summary": "This method failed its check, against 20 barriers for holes by photoemission on MoS₂ and WS₂ of one or more layers. A change of insulator was 1.31 eV off (root mean square), where 0.5 was allowed and predicting no change gives 1.28. The values were 1.0 eV off, and the worst, one each of TiO₂ and ZnO, 2.5 eV. Three changes of channel on silica were 0.95 eV off, against 0.57. Six conduction edges by internal photoemission were from 0.4 eV too low to 1.4 eV too high. These figures are from before hydrogen was tethered to the anions in the melt. The channel's gap, which the barrier for electrons subtracts, is unchecked, as are the density, the permittivity and the bonds.", "properties": {}}, "caveats": ["The barriers rest on the dipoles of the film's faces, which the potential and the assumed amount of hydrogen set, and the standard errors leave that out. The potential feels no long-range field, and nothing keeps a film unpolarised. So a stack's barriers are for the film's middle, between faces whose own can differ by 2 eV. An insulator that is grown on a sheet may meet it quite differently, and its screening of the sheet's gap isn't included.", "A stack has a gap if r²SCAN gives it over 0.3 eV at its one k-point. The others are averaged in, and the mean is unsound if they are the majority.", "By our own rule, a cell is partly crystallised if its cations' strongest Bragg peak is over half a perfect crystal's. Glassy ones have 0.15 to 0.4 of it, and some lie between.", "The hybrid's gaps of these glasses can miss those of real films by about 2 eV either way. Silica's is 9.9 eV against a measured 8.9 (Afanas'ev and Stesmans, 2000).", "The quick quench leaves defects in some films, such as molecules of water, or silicon with under four anions."], "this_stack": {"electron_barrier_ev": -0.625, "hole_barrier_ev": 0.89, "r2scan_gap_at_one_k_point_ev": 1.638}, "mean_of_all_stacks": {"electron_barrier_ev": -0.743, "hole_barrier_ev": 1.008, "percent_with_a_gap": 100.0}, "partly_crystallised": false, "strongest_bragg_peak_of_the_cations": 0.23, "closest_pair_across_without_hydrogen": {"atoms": "S–O", "angstrom": 2.8}, "hydrogens_on_no_anion": 0, "oxygens_with_two_or_more_hydrogens": 0, "quench_ps": 15.6, "structure_from_learned_potential": {"lattice_angstrom": [[11.0, 0.0, 0.0], [-5.5, 9.526, 0.0], [0.0, 0.0, 25.25]], "sites_fractional": [["Mo", 0.1335, 0.6603, 0.0617], ["S", 0.8014, 0.3274, 0.0014], ["S", 0.8022, 0.3273, 0.1249], ["Mo", 0.3021, 0.9935, 0.0623], ["S", 0.9654, 0.6599, 0.001], ["S", 0.9675, 0.6593, 0.1245], ["Mo", 0.1357, 0.1608, 0.0629], ["S", 0.8026, 0.826, 0.0023], ["S", 0.8019, 0.8275, 0.1254], ["Mo", 0.3018, 0.4935, 0.0627], ["S", 0.9681, 0.1594, 0.0012], ["S", 0.9695, 0.1617, 0.1246], ["Mo", 0.4662, 0.8258, 0.0621], ["S", 0.1345, 0.4925, 0.0005], ["S", 0.1348, 0.495, 0.1233], ["Mo", 0.4691, 0.3277, 0.0625], ["S", 0.133, 0.9922, 0.0019], ["S", 0.1361, 0.9933, 0.1242], ["Mo", 0.6358, 0.6606, 0.0635], ["S", 0.3023, 0.3274, 0.0009], ["S", 0.3027, 0.3278, 0.1243], ["Mo", 0.8026, 0.9929, 0.063], ["S", 0.4688, 0.6608, 0.0018], ["S", 0.467, 0.6607, 0.1246], ["Mo", 0.6348, 0.1617, 0.0633], ["S", 0.3015, 0.8274, 0.9999], ["S", 0.3006, 0.826, 0.1232], ["Mo", 0.8014, 0.4934, 0.0633], ["S", 0.4699, 0.1616, 0.0014], ["S", 0.4672, 0.1611, 0.1241], ["Mo", 0.9669, 0.8254, 0.0635], ["S", 0.637, 0.495, 0.0017], ["S", 0.6344, 0.493, 0.1249], ["Mo", 0.9677, 0.3264, 0.0627], ["S", 0.6356, 0.9949, 0.0018], ["S", 0.6318, 0.9917, 0.1231], ["O", 0.9112, 0.4335, 0.2811], ["O", 0.7323, 0.5974, 0.2674], ["In", 0.7603, 0.2202, 0.2876], ["O", 0.2457, 0.0611, 0.7968], ["In", 0.5729, 0.5021, 0.4279], ["O", 0.1225, 0.5627, 0.8252], ["O", 0.1272, 0.5003, 0.6666], ["O", 0.5362, 0.6589, 0.5857], ["O", 0.6689, 0.1018, 0.5955], ["In", 0.6694, 0.2803, 0.814], ["O", 0.6056, 0.6721, 0.3708], ["O", 0.5596, 0.1222, 0.8807], ["O", 0.1813, 0.1294, 0.4925], ["In", 0.2354, 0.273, 0.4276], ["In", 0.7982, 0.7474, 0.3281], ["O", 0.3073, 0.9469, 0.5363], ["In", 0.1796, 0.3461, 0.6923], ["O", 0.7315, 0.3447, 0.7368], ["O", 0.806, 0.9396, 0.325], ["In", 0.9319, 0.6186, 0.2578], ["In", 0.3927, 0.1602, 0.502], ["In", 0.3224, 0.8095, 0.4756], ["O", 0.7955, 0.2728, 0.4958], ["O", 0.1564, 0.8177, 0.4417], ["O", 0.9921, 0.6244, 0.7289], ["O", 0.5189, 0.8802, 0.5159], ["O", 0.4339, 0.7993, 0.4045], ["In", 0.4081, 0.5746, 0.5168], ["In", 0.932, 0.4106, 0.7097], ["In", 0.5044, 0.4429, 0.7341], ["In", 0.3585, 0.1116, 0.7237], ["O", 0.4293, 0.2865, 0.4359], ["O", 0.3909, 0.4772, 0.6685], ["O", 0.4671, 0.0258, 0.6709], ["In", 0.8539, 0.6226, 0.6557], ["O", 0.5936, 0.0263, 0.3168], ["In", 0.9796, 0.6362, 0.8147], ["In", 0.5505, 0.9544, 0.7324], ["O", 0.0636, 0.3092, 0.4212], ["In", 0.1296, 0.2028, 0.562], ["O", 0.7395, 0.9053, 0.9071], ["O", 0.5167, 0.3601, 0.8114], ["O", 0.3774, 0.4042, 0.3184], ["In", 0.7583, 0.4084, 0.5488], ["O", 0.0379, 0.327, 0.7538], ["O", 0.2891, 0.9736, 0.3391], ["In", 0.7103, 0.3143, 0.424], ["O", 0.0125, 0.8163, 0.2968], ["In", 0.0536, 0.3522, 0.8408], ["O", 0.839, 0.7435, 0.8111], ["O", 0.9281, 0.7894, 0.5176], ["O", 0.2855, 0.2738, 0.7413], ["O", 0.8977, 0.7767, 0.4001], ["O", 0.8001, 0.2385, 0.3705], ["O", 0.1092, 0.8271, 0.8528], ["In", 0.0225, 0.4126, 0.4824], ["O", 0.7845, 0.0111, 0.4425], ["O", 0.9359, 0.9658, 0.7417], ["In", 0.8834, 0.1171, 0.7694], ["O", 0.37, 0.5026, 0.4314], ["O", 0.8319, 0.4129, 0.6338], ["In", 0.1771, 0.2652, 0.2844], ["O", 0.4947, 0.2934, 0.6754], ["In", 0.3334, 0.9718, 0.8474], ["In", 0.1068, 0.9197, 0.3812], ["O", 0.2394, 0.6098, 0.5114], ["O", 0.5279, 0.62, 0.785], ["O", 0.3185, 0.1407, 0.8944], ["O", 0.4091, 0.9971, 0.2224], ["In", 0.7254, 0.7803, 0.7472], ["O", 0.6862, 0.9363, 0.7881], ["In", 0.6424, 0.9854, 0.8644], ["O", 0.2126, 0.1143, 0.2459], ["O", 0.6948, 0.6039, 0.7059], ["O", 0.0489, 0.1461, 0.8333], ["O", 0.8247, 0.2108, 0.8346], ["O", 0.1804, 0.0646, 0.6024], ["In", 0.6249, 0.8172, 0.4307], ["In", 0.3484, 0.643, 0.8122], ["In", 0.5619, 0.4078, 0.2977], ["O", 0.4357, 0.7043, 0.268], ["In", 0.9367, 0.6594, 0.4592], ["In", 0.7214, 0.0656, 0.514], ["O", 0.7231, 0.4807, 0.4733], ["O", 0.1935, 0.3917, 0.2206], ["In", 0.9156, 0.1143, 0.3794], ["In", 0.3948, 0.6037, 0.3511], ["O", 0.1148, 0.1142, 0.3693], ["In", 0.6573, 0.5661, 0.8441], ["O", 0.5671, 0.611, 0.9052], ["O", 0.7738, 0.1396, 0.7013], ["O", 0.8275, 0.9842, 0.5599], ["O", 0.9561, 0.4994, 0.4199], ["In", 0.4545, 0.9495, 0.5899], ["O", 0.664, 0.4332, 0.368], ["In", 0.648, 0.2319, 0.6606], ["In", 0.0976, 0.8725, 0.5647], ["O", 0.6419, 0.8563, 0.6823], ["In", 0.2199, 0.9221, 0.2607], ["O", 0.3418, 0.3772, 0.5513], ["In", 0.0275, 0.9455, 0.8174], ["O", 0.4229, 0.8383, 0.8515], ["In", 0.194, 0.741, 0.6898], ["In", 0.2208, 0.5769, 0.2453], ["O", 0.1379, 0.7079, 0.2299], ["In", 0.8023, 0.0383, 0.6359], ["O", 0.2731, 0.4357, 0.8497], ["O", 0.0322, 0.1682, 0.6492], ["In", 0.75, 0.7577, 0.5589], ["In", 0.4634, 0.9989, 0.3769], ["O", 0.7103, 0.5513, 0.5893], ["O", 0.7935, 0.482, 0.8496], ["O", 0.973, 0.5484, 0.5288], ["In", 0.0079, 0.4207, 0.3549], ["O", 0.4963, 0.0799, 0.7794], ["O", 0.5383, 0.2614, 0.5641], ["O", 0.2013, 0.5635, 0.3286], ["O", 0.0639, 0.7094, 0.6203], ["O", 0.6183, 0.6733, 0.4849], ["O", 0.324, 0.7467, 0.6205], ["O", 0.1833, 0.9232, 0.7034], ["O", 0.0575, 0.3442, 0.5556], ["In", 0.4545, 0.6846, 0.6565], ["O", 0.5968, 0.2631, 0.2569], ["O", 0.3651, 0.7413, 0.7328], ["In", 0.5219, 0.9088, 0.2489], ["In", 0.2889, 0.2576, 0.8295], ["In", 0.0534, 0.9892, 0.671], ["O", 0.5267, 0.1066, 0.447], ["In", 0.1157, 0.5557, 0.5868], ["O", 0.8864, 0.8254, 0.6321], ["O", 0.7428, 0.0561, 0.2353], ["O", 0.9864, 0.2382, 0.3093], ["In", 0.4954, 0.4141, 0.6059], ["H", 0.5168, 0.1715, 0.2449], ["H", 0.7912, 0.0789, 0.2016], ["H", 0.2379, 0.1454, 0.2098], ["H", 0.8056, 0.9801, 0.2908], ["H", 0.5606, 0.1558, 0.9162], ["H", 0.4659, 0.5518, 0.9009], ["H", 0.6735, 0.8044, 0.9084], ["H", 0.2431, 0.1039, 0.9208]]}, "structure_after_r2scan": {"lattice_angstrom": [[11.0, 0.0, 0.0], [-5.5, 9.526, 0.0], [0.0, 0.0, 25.25]], "sites_fractional": [["Mo", 0.0929, 0.6215, 0.0644], ["S", 0.7592, 0.2878, 0.0038], ["S", 0.7595, 0.287, 0.1277], ["Mo", 0.2605, 0.9545, 0.0641], ["S", 0.9242, 0.6206, 0.0036], ["S", 0.9263, 0.6203, 0.1276], ["Mo", 0.0937, 0.1211, 0.0648], ["S", 0.7595, 0.7869, 0.0043], ["S", 0.7589, 0.7874, 0.1278], ["Mo", 0.2585, 0.4536, 0.0648], ["S", 0.9257, 0.1207, 0.0033], ["S", 0.9283, 0.1219, 0.1265], ["Mo", 0.4249, 0.7865, 0.0639], ["S", 0.0917, 0.4536, 0.0026], ["S", 0.0937, 0.4561, 0.1266], ["Mo", 0.4263, 0.2879, 0.064], ["S", 0.0915, 0.9532, 0.003], ["S", 0.0947, 0.9542, 0.1267], ["Mo", 0.5926, 0.6206, 0.0656], ["S", 0.2589, 0.2878, 0.0025], ["S", 0.2602, 0.288, 0.1262], ["Mo", 0.7597, 0.9537, 0.0653], ["S", 0.4259, 0.6195, 0.0032], ["S", 0.4239, 0.6201, 0.1267], ["Mo", 0.5925, 0.1209, 0.0658], ["S", 0.259, 0.7874, 0.0017], ["S", 0.2607, 0.7884, 0.1253], ["Mo", 0.7585, 0.4537, 0.0658], ["S", 0.4286, 0.1215, 0.003], ["S", 0.4251, 0.122, 0.1264], ["Mo", 0.9255, 0.7872, 0.0658], ["S", 0.5942, 0.4555, 0.0031], ["S", 0.5908, 0.4529, 0.1274], ["Mo", 0.9263, 0.288, 0.0653], ["S", 0.5938, 0.9551, 0.0033], ["S", 0.5895, 0.9509, 0.1262], ["O", 0.9178, 0.4313, 0.2783], ["O", 0.7371, 0.5966, 0.2656], ["In", 0.7692, 0.2167, 0.2862], ["O", 0.259, 0.0772, 0.7958], ["In", 0.5836, 0.512, 0.4278], ["O", 0.1332, 0.5788, 0.8231], ["O", 0.1415, 0.5164, 0.6655], ["O", 0.5465, 0.6708, 0.5847], ["O", 0.683, 0.1175, 0.5955], ["In", 0.6816, 0.2964, 0.8138], ["O", 0.6132, 0.6748, 0.3685], ["O", 0.5703, 0.1374, 0.8809], ["O", 0.1927, 0.1407, 0.491], ["In", 0.2476, 0.2832, 0.4256], ["In", 0.8082, 0.7434, 0.3281], ["O", 0.3208, 0.9626, 0.5354], ["In", 0.1909, 0.3595, 0.691], ["O", 0.7465, 0.3599, 0.7367], ["O", 0.8201, 0.9394, 0.3274], ["In", 0.934, 0.6141, 0.254], ["In", 0.4049, 0.1732, 0.501], ["In", 0.3384, 0.8253, 0.475], ["O", 0.8077, 0.2834, 0.4951], ["O", 0.1666, 0.8279, 0.4429], ["O", 0.0053, 0.6425, 0.7278], ["O", 0.5297, 0.8936, 0.518], ["O", 0.4466, 0.8082, 0.4043], ["In", 0.4189, 0.5872, 0.5157], ["In", 0.9478, 0.4302, 0.7094], ["In", 0.5157, 0.4581, 0.7334], ["In", 0.3717, 0.1269, 0.7232], ["O", 0.4417, 0.2956, 0.4339], ["O", 0.4023, 0.4907, 0.6673], ["O", 0.4786, 0.0397, 0.6707], ["In", 0.8653, 0.6379, 0.6545], ["O", 0.6041, 0.0212, 0.3156], ["In", 0.9907, 0.6532, 0.8139], ["In", 0.562, 0.9675, 0.7322], ["O", 0.0729, 0.316, 0.4207], ["In", 0.1403, 0.215, 0.5604], ["O", 0.7627, 0.9333, 0.907], ["O", 0.5284, 0.3752, 0.811], ["O", 0.3826, 0.4029, 0.3211], ["In", 0.7692, 0.4182, 0.5487], ["O", 0.0502, 0.342, 0.7526], ["O", 0.2991, 0.9763, 0.3387], ["In", 0.7203, 0.324, 0.4235], ["O", 0.0193, 0.8087, 0.2974], ["In", 0.0659, 0.3687, 0.839], ["O", 0.852, 0.7594, 0.8102], ["O", 0.9373, 0.8002, 0.5169], ["O", 0.2975, 0.29, 0.7409], ["O", 0.9075, 0.7864, 0.4009], ["O", 0.8039, 0.242, 0.3699], ["O", 0.1222, 0.8439, 0.8519], ["In", 0.0347, 0.4245, 0.4813], ["O", 0.7958, 0.0192, 0.4426], ["O", 0.948, 0.9819, 0.7405], ["In", 0.8944, 0.1321, 0.7689], ["O", 0.379, 0.5106, 0.4312], ["O", 0.8458, 0.4279, 0.6335], ["In", 0.1828, 0.2571, 0.287], ["O", 0.5087, 0.3081, 0.675], ["In", 0.3459, 0.9884, 0.847], ["In", 0.1174, 0.9253, 0.3806], ["O", 0.2512, 0.6239, 0.5104], ["O", 0.5394, 0.6357, 0.7842], ["O", 0.3245, 0.1541, 0.8947], ["O", 0.4118, 0.9877, 0.222], ["In", 0.7378, 0.7954, 0.7462], ["O", 0.6981, 0.9502, 0.7879], ["In", 0.6552, 0.0015, 0.864], ["O", 0.2131, 0.1047, 0.2463], ["O", 0.7079, 0.6176, 0.706], ["O", 0.0615, 0.1621, 0.8324], ["O", 0.837, 0.2272, 0.8341], ["O", 0.19, 0.0767, 0.6006], ["In", 0.6411, 0.8265, 0.4259], ["In", 0.3594, 0.659, 0.8116], ["In", 0.5677, 0.4094, 0.2986], ["O", 0.439, 0.6986, 0.2674], ["In", 0.9465, 0.6679, 0.4592], ["In", 0.7314, 0.0759, 0.5133], ["O", 0.7326, 0.4897, 0.4734], ["O", 0.2037, 0.3855, 0.223], ["In", 0.926, 0.1203, 0.3797], ["In", 0.4012, 0.6067, 0.3504], ["O", 0.1274, 0.1221, 0.3676], ["In", 0.6687, 0.5827, 0.8433], ["O", 0.5869, 0.6344, 0.9055], ["O", 0.7847, 0.151, 0.7007], ["O", 0.8418, 0.999, 0.5589], ["O", 0.9648, 0.5076, 0.4188], ["In", 0.4674, 0.9668, 0.5897], ["O", 0.6796, 0.4483, 0.3675], ["In", 0.6627, 0.2458, 0.6613], ["In", 0.1116, 0.8873, 0.5612], ["O", 0.6511, 0.8687, 0.6815], ["In", 0.2247, 0.9148, 0.261], ["O", 0.3545, 0.3884, 0.5498], ["In", 0.0403, 0.962, 0.8159], ["O", 0.4353, 0.8542, 0.8512], ["In", 0.2066, 0.7582, 0.6885], ["In", 0.2226, 0.5691, 0.2453], ["O", 0.1412, 0.701, 0.2291], ["In", 0.8133, 0.0492, 0.6353], ["O", 0.2851, 0.4526, 0.849], ["O", 0.044, 0.1823, 0.6478], ["In", 0.76, 0.7708, 0.5578], ["In", 0.4783, 0.0079, 0.3752], ["O", 0.722, 0.5641, 0.5884], ["O", 0.805, 0.4983, 0.8491], ["O", 0.9835, 0.5593, 0.5281], ["In", 0.0119, 0.4235, 0.3538], ["O", 0.5099, 0.0953, 0.779], ["O", 0.5491, 0.2728, 0.5635], ["O", 0.2066, 0.5653, 0.3287], ["O", 0.0753, 0.7265, 0.6188], ["O", 0.6291, 0.6862, 0.4835], ["O", 0.3353, 0.7625, 0.6196], ["O", 0.1955, 0.9398, 0.7024], ["O", 0.0737, 0.3603, 0.5546], ["In", 0.464, 0.6976, 0.6551], ["O", 0.5999, 0.2592, 0.2605], ["O", 0.3752, 0.7561, 0.7324], ["In", 0.5293, 0.9034, 0.2474], ["In", 0.3004, 0.2738, 0.8286], ["In", 0.0639, 0.0023, 0.6694], ["O", 0.5365, 0.1137, 0.4462], ["In", 0.1281, 0.5715, 0.5858], ["O", 0.8904, 0.8394, 0.6329], ["O", 0.749, 0.051, 0.2339], ["O", 0.9913, 0.2387, 0.3089], ["In", 0.5076, 0.4273, 0.6052], ["H", 0.5203, 0.1694, 0.2475], ["H", 0.8051, 0.0692, 0.2022], ["H", 0.2436, 0.1408, 0.211], ["H", 0.8075, 0.9751, 0.2938], ["H", 0.5738, 0.1721, 0.9164], ["H", 0.4856, 0.5793, 0.9023], ["H", 0.7008, 0.8315, 0.9084], ["H", 0.2442, 0.1144, 0.918]]}, "definitions": "The barrier for holes is the channel's valence edge less the insulator's, and that for electrons is the insulator's conduction edge less the channel's. By our own rule, the glass's valence edge passes over one filled level for every 20 anions, which in oxides usually puts it 0.2 to 0.7 eV under the highest, and with nitrogen can put it further. Its conduction edge passes over up to as many empty levels that are spread over fewer than ten atoms.", "run_times": ["r²SCAN and HSE06 on the channel in our DFT code, 2 runs (3 to 12 atoms): 8 to 30 s each on 16 vCPUs (AMD EPYC, Intel Xeon).", "melt, quench and vibrations of the glass with PET-MAD, 6 runs (115 atoms): 1,498 to 3,510 s each on 4 vCPUs (AMD EPYC, Intel Xeon).", "r²SCAN relaxation of the glass in our DFT code, 6 runs (115 atoms): 99 to 531 s each on 16 vCPUs (AMD EPYC, Intel Xeon).", "levels of the glass in our DFT code, once with HSE06 and twice with dielectric-dependent PBE0, 6 runs (115 atoms): 359 to 813 s each on 16 vCPUs (AMD EPYC, Intel Xeon).", "melt and quench of the film with PET-MAD, 16 runs (142 atoms): 1,908 to 4,315 s each on 4 vCPUs (AMD EPYC).", "relaxation of the sheet on the film with PET-MAD and D3, 16 runs (178 atoms): 395 to 1,092 s each on 4 vCPUs (AMD EPYC).", "r²SCAN+rVV10 relaxation of the stack in our DFT code, 16 runs (178 atoms): 59 to 210 s each on 16 vCPUs (AMD EPYC, Intel Xeon)."]}